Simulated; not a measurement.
{"formula": "Cd4Te3Se", "space_group": "P-43m", "property": "band gap's change with temperature", "method": {"name": "the non-adiabatic theory of Allen, Heine and Cardona, with r²SCAN's electrons and harmonic phonons from displaced atoms in a supercell, and a learned potential's thermal expansion", "program": "VASP 6.6.1, with our DFT code for the Born charges, the electronic permittivity and the expansion's effect on the gap; UPET 0.3.1 for the learned potentials; phonopy 4.13.0 to test the phonons; and our own scripts for the force constants, the longest polar waves, Fröhlich's estimate and the expansion", "known_error": "In our tests on tetrahedral group IV, III–V and II–VI semiconductors, 12 slopes near 300 K were typically 12% off measurement, mostly too gentle, and 15 zero-point shifts 40% off (most against the values in Miglio et al., arXiv:2011.12765), mostly too large in size, but other crystals may err far more: in LiH the method missed nearly all of the gap's measured fall from 0 to 300 K."}, "notes": ["Each shift, and each change of the cell, is from the static crystal, whose atoms are at rest. A band edge's shift is positive upward in energy. The edges' wave vectors are the ground state's, and a real or warm crystal may order its valleys otherwise. Excitons, spin–orbit coupling and the phonons' anharmonicity are left out.", "The thermal expansion is by the quasi-harmonic approximation to first order, in the learned potential PET-OMAD, on a structure that the potential relaxed and DFT didn't. Its strains are put on the cell that is given, and DFT gives their effect on the gap.", "Such potentials' expansions are typically 10 to 20% off measurement, and sometimes far more.", "The phonons were calculated in one supercell, of 64 atoms and with one wave vector for its electrons, and interpolated to a mesh of 14×14×14, with a correction for longer polar waves.", "The interpolation has the atoms' dipoles but not their quadrupoles, which overstates the piezoelectric coupling to sound, and can steepen the gap's fall by a few hundredths of a meV/K.", "With Te, spin–orbit coupling can change an edge and its shift.", "The vibrations are calculated without rVV10, in the cell that was relaxed with it.", "Fröhlich's binding, αħω, is what the field of the polar phonons alone would give a carrier at its band edge, and is only for comparison. Its mass is the square of the mean of √m over directions and over the edge's bands, a polar phonon's energy from the edge.", "The gap at 300 K is the ground state's gap without spin–orbit coupling plus the shift, so it has that gap's error.", "The remaining notes are on the crystal's structure and ground state.", "Without spin–orbit coupling, a narrow gap in r²SCAN+rVV10 of a compound of Sb, Te, Hg or Tl can be too wide as well as too narrow.", "With spin–orbit coupling a gap in r²SCAN+rVV10 is usually too narrow, so it needn't be nearer the real one than the gap without."], "values": {"slope_at_300_K_meV_per_K": -0.29, "zero_point_shift_meV": -45, "shift_at_300_K_meV": -112, "change_from_0_to_300_K_meV": -67, "band_gap_at_300_K_in_r²SCAN+rVV10_eV": 0.91, "by_vibrations_at_a_fixed_lattice": {"slope_at_300_K_meV_per_K": -0.26, "zero_point_shift_meV": -37, "shift_at_300_K_meV": -98}, "by_thermal_expansion": {"slope_at_300_K_meV_per_K": -0.04, "zero_point_shift_meV": -8, "shift_at_300_K_meV": -14}, "valence_edge_at_a_fixed_lattice": {"at": "Γ", "slope_at_300_K_meV_per_K": 0.15, "zero_point_shift_meV": 23, "shift_at_300_K_meV": 57}, "conduction_edge_at_a_fixed_lattice": {"at": "Γ", "slope_at_300_K_meV_per_K": -0.1, "zero_point_shift_meV": -14, "shift_at_300_K_meV": -41}, "frohlich_coupling": {"hole": 0.78, "electron": 0.31}, "frohlich_binding_meV": {"hole": 17, "electron": 7}, "frohlich_mass_m_e": {"hole": 0.57, "electron": 0.091}, "mean_electronic_permittivity": 7.3, "mean_static_permittivity": 10.5, "mean_polar_phonon_meV": 22, "mean_phonon_meV": 13, "rms_displacement_along_one_axis_pm": {"Se": {"0 K": 4.6, "300 K": 12.3}, "Cd": {"0 K": 4.7, "300 K": 14.4}, "Te": {"0 K": 4.2, "300 K": 12.5}}, "volume_change_in_a_learned_potential_percent": {"0 K": 0.31, "300 K": 0.55}}, "structure": {"cell": {"a": 6.414}, "sites": [["Cd", "4e", 0.2409, 0.2409, 0.2409], ["Te", "3c", 0, 0.5, 0.5], ["Se", "1a", 0, 0, 0]], "relaxed_in": "r²SCAN+rVV10", "starting_structure": "an ordered model of a disordered alloy, made by putting other elements into a structure from the Materials Project or the Crystallography Open Database and relaxing it with the learned potential PET-OMat"}, "ground_state": {"method": "r²SCAN+rVV10", "program": "our DFT code", "energy_above_hull_meV_per_atom": 11, "band_gap_eV": 1.02, "band_gap_with_spin_orbit_eV": 0.79, "magnetic_order": "none"}, "notes_on_the_results": {"notes": ["A second learned potential, PET-MAD, gives its own expansion, likewise of a structure that it relaxed, which moves the gap by −7 meV at 0 K and −8 meV at 300 K, with a slope of −0.022 meV/K.", "Halving that mesh moves the shifts at 0 and 300 K by 12 and 3 meV, and the slope by 0.04 meV/K.", "In VASP's runs for the vibrations, the gap between the wave vectors of the ground state's edges is 1.05 eV before any shift."]}, "run_times": {"this_property": ["Our DFT code, r²SCAN single point (8 atoms, 5×5×5 k-mesh): 6 s on 4 vCPUs (AMD EPYC).", "Our DFT code, r²SCAN DFPT permittivity and Born charges with their ground state (8 atoms, 5×5×5 k-mesh, 7×7×7 k-mesh for the density and further k-points of its own for the field's response): 41 s on 16 vCPUs (AMD EPYC).", "The learned potential PET-OMAD, relaxation, and quasi-harmonic phonons in supercells (8-atom unit cell): 46 s on 4 vCPUs (AMD EPYC).", "Our DFT code, r²SCAN+rVV10 single point, 7 runs (8 atoms, 128 k-points): 10 to 11 s each on 4 vCPUs (AMD EPYC), summing to 72 s.", "Our DFT code, r²SCAN+rVV10 single point with band energies, 7 runs (8 atoms, bands at 26 k-points): from 12 s (32 k-points) to 17 s (5×5×5 k-mesh) on 4 vCPUs (AMD EPYC), summing to 1.7 min.", "The learned potential PET-MAD, relaxation, and quasi-harmonic phonons in supercells (8-atom unit cell): 70 s on 4 vCPUs (AMD EPYC)."]}}